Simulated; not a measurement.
{"formula": "Na2ZnGeO4", "space_group": "Pc", "property": "refractive index and optical absorption", "method": {"name": "r²SCAN by independent particles, moved to HSE06's gap, without excitons, local fields, phonons or spin–orbit coupling", "program": "dft", "known_error": "In our tests on 54 crystals with direct gaps over 1.2 eV, it missed the refractive index measured below the gap by 3% on average, while Abbe numbers were about a quarter too high, and absorption near the edge was often only half the measured."}, "notes": ["The remaining notes are on the crystal's structure and ground state.", "The gap in r²SCAN is typically 20 to 30% too narrow, by our tests."], "structure": {"cell": {"a": 5.314, "b": 5.573, "c": 8.9, "beta": 126.57}, "sites": [["Na", "2a", 0, 0.1793, 0], ["Na", "2a", 0.2526, 0.3197, 0.7552], ["Zn", "2a", 0.5157, 0.1864, 0.5054], ["Ge", "2a", 0.7675, 0.3157, 0.2527], ["O", "2a", 0.1222, 0.2939, 0.2784], ["O", "2a", 0.4788, 0.1544, 0.0501], ["O", "2a", 0.658, 0.3795, 0.7268], ["O", "2a", 0.8331, 0.206, 0.4584]], "relaxed_in": "r²SCAN", "starting_structure": "a measured one from the Crystallography Open Database"}, "values": {"refractive_index_at_long_wavelengths": 1.66, "electronic_permittivity": 2.75, "refractive_index_at_589_nm": 1.68, "birefringence_at_long_wavelengths": 0.008, "birefringence_at_589_nm": 0.009, "abbe_number": 37, "onset_of_direct_absorption_at_1_per_μm_eV": 4.64, "onset_above_band_gap_eV": 0.08, "onset_of_direct_absorption_at_10_per_μm_eV": 5.15, "direct_absorption_at_589_nm_per_μm": 0, "efficiency_of_an_ideal_solar_cell_0.5_μm_thick_by_direct_absorption_percent": 0.0}, "ground_state": {"method": "r²SCAN", "program": "dft", "energy_above_hull_meV_per_atom": 0, "magnetic_order": "none"}, "notes_on_the_results": {"notes": ["Every transition is moved up by 1.21 eV, which makes the least direct gap 4.62 eV, as in HSE06. The band gap in HSE06 is 4.56 eV, and without phonons nothing is absorbed between the two.", "The transition across r²SCAN's least direct gap, at Γ, is allowed: its Kane energy 2|p|²/m is 3.96 eV, as a mean over polarisations. That is summed over the 2 transitions within about 0.03 eV of the lowest. Another strong transition lies only 0.09 eV higher, and isn't counted.", "Some polarisation reaches 1 per μm at 4.62 eV, and at 4.70 eV all of them do, a spread of 0.08 eV. The first polarisation lies along a and the last perpendicular to the ab plane, 90° apart.", "Up to 12 eV, the mean ε₂, smoothed, has a peak of 1.5 at 7.3 eV.", "The onsets share the error of HSE06's gap. In our tests on crystals other than halides to which it gave 4 to 6 eV, HSE06 missed 14 measured band gaps by 0.4 eV on average, nearly always too narrow, and 28 edges of absorption by as much, either way."]}, "run_times": {"this_property": ["HSE06 single point with band energies (16 atoms, 36 k-points, bands at 7 k-points): 29 s on 16 vCPUs (AMD EPYC).", "r²SCAN single point with independent-particle optics, 2 runs (16 atoms, 72 k-points): 31 s (1 k-point for the optics, 26 empty bands) and 4.2 min (47 empty bands) on 4 vCPUs (AMD EPYC).", "Together these used 27 vCPU-minutes."]}}